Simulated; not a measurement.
{"material": "amorphous Al₈₈Si₁₂ oxynitride with 16% N", "nominal_atomic_percent": {"Al": 36.0, "N": 9.45, "O": 49.64, "Si": 4.91}, "how_its_cells_were_made": "The learned potential PET-MAD-S 1.6 cooled 6 melts of about 100 atoms (starting temperature 3500 to 4000 K) at 78 to 88 K/ps, with its pressure corrected to DFT's, to 45% of their starting temperature, and then to 300 K in a few ps. VASP, in r²SCAN+rVV10 without spin, then relaxed each glass's atoms and volume at 0 K. Springs kept the hot anions from pairing. So fast a quench leaves more disorder than a real glass has, and the composition may really crystallise or unmix.", "cells": 6, "density": {"method": "The volume that VASP's r²SCAN+rVV10 gave after the learned potential's quench.", "known_error": "It was 4% from the measured density (root mean square) in 45 oxide glasses and dense films.", "g_per_cm3": 3.05}, "thermal_conductivity": {"method": "Calculated by the harmonic theory of Allen and Feldman, in r²SCAN+rVV10 without spin, by our plane-wave PAW DFT code. That relaxed each cell's atoms again at its volume, to 0.003 eV/Å, and found its force constants by perturbation theory, at 500 eV and Γ. They were interpolated to 4×4×4 wavevectors, with the long-ranged forces of the Born charges. A mode's diffusivity sums its couplings to the others by the heat flux, and we gave that sum's delta function a Gaussian's standard deviation of 1.5 to 1.6 meV, which is four spacings of the lower half of the modes. The modes have Bose–Einstein statistics, and the structure is frozen at every temperature. Anharmonicity, the long free paths of sound waves, any electrons' heat and a film's interfaces are left out.", "known_error": "It usually reads low, and it failed its check on films. For about 55 bulk oxide glasses at room temperature, it gave a median 0.8 of the measured value, and 0.65 to 1.1 for eight in ten. About a quarter of those were measured as diffusivities, which we multiplied by our own heat capacities. For 19 oxide and nitride films the median was 0.8 too, but that range was 0.5 to 1.6, and it predicted the changes between one laboratory's films no better than assuming none. In–Zn and In–Ga–Zn oxides read 0.45 to 0.75, and no oxide of Hf or Zr could be checked. Other temperatures are nearly unchecked, and the cold values can be much lower still, as Si₃N₄'s was at 100 K.", "numerical_tests": "In tests on three to fourteen oxide cells each, other k-points, a higher cutoff or HSE06 moved the value at 300 K by under 2%. Twice the atoms moved Al₂O₃'s by 2%, and SiO₂'s by −1 ± 8%. VASP's force constants, with our own sum, agreed within 3% in two cells.", "cautions": ["Some of these results are doubtful; see the notes after them."], "at_300_k_w_per_m_k": 1.42, "its_standard_error_over_the_cells": 0.03, "by_cell_at_300_k_w_per_m_k": {"1": 1.44, "2": 1.41, "3": 1.46, "4": 1.53, "5": 1.42, "6": 1.27}, "thermal_diffusivity_at_300_k_mm2_per_s": 0.604, "by_temperature_w_per_m_k": {"100 K": 0.538, "150 K": 0.857, "200 K": 1.1, "250 K": 1.29, "300 K": 1.42, "400 K": 1.6, "500 K": 1.7, "600 K": 1.76}, "notes_on_the_results": {"cautions": ["In cell 4, some interpolated modes away from Γ are imaginary, and are left out.", "In every cell, halving or doubling the Gaussian changes the value at 100 K by 10 to 17%."]}}, "minimum_thermal_conductivity": {"method": "Cahill and Pohl's formula, for comparison, with the speeds of sound from Voigt's averages of VASP's r²SCAN+rVV10 elastic constants. For those a learned potential proposed how the ions follow a strain.", "known_error": "For about 75 oxides and nitrides, the value at 300 K was a median 1.0 times the measured one, and 0.7 to 1.6 for eight in ten. Such cells' Young's moduli average about a fifth under the measured ones, so the speeds are probably a tenth low.", "longitudinal_and_transverse_speeds_km_per_s": [8.38, 4.58], "at_300_k_w_per_m_k": 1.4, "at_high_temperature_w_per_m_k": 2.0}, "thermodynamics": {"method": "Our harmonic sums over the same r²SCAN+rVV10 modes of our DFT code, at constant volume.", "known_error": "They weren't checked against measurements. They leave out anharmonicity, expansion, the glass transition and the configurational entropy.", "heat_capacity_j_per_g_k": {"100 K": 0.214, "150 K": 0.385, "200 K": 0.539, "250 K": 0.668, "300 K": 0.771, "400 K": 0.916, "500 K": 1.01, "600 K": 1.06}, "vibrational_entropy_at_300_k_j_per_k_and_mole_of_atoms": 12.7, "zero_point_energy_mev_per_atom": 94.0}, "vibrations": {"method": "Our sums over the same harmonic r²SCAN+rVV10 modes and Allen–Feldman diffusivities of our DFT code, with the cells pooled. A participation ratio is 1 where all atoms share a mode's energy equally.", "known_error": "They weren't checked against measurements. In four cells of various glasses, VASP's wavenumbers agreed within about 5 cm⁻¹ (root mean square). So small a cell describes the lowest band poorly, and overstates a localised mode's participation ratio.", "columns": ["per cent of the modes", "their mean diffusivity in mm²/s", "per cent of the conductivity at 300 K", "their mean participation ratio at Γ", "per cent of the infrared intensity at Γ, by the Born charges of every cell"], "by_wavenumber_per_cm": {"0 to 100": [1.9, 1.672, 8.2, 0.29, 0.3], "100 to 200": [10.0, 0.81, 20.3, 0.48, 1.5], "200 to 300": [14.2, 0.703, 23.3, 0.48, 3.3], "300 to 400": [14.4, 0.644, 19.4, 0.49, 8.2], "400 to 500": [11.9, 0.54, 11.7, 0.47, 9.8], "500 to 600": [11.7, 0.441, 7.9, 0.43, 14.0], "600 to 700": [10.8, 0.321, 4.3, 0.38, 17.9], "700 to 800": [9.5, 0.271, 2.6, 0.3, 20.4], "800 to 900": [7.5, 0.262, 1.5, 0.21, 13.1], "900 to 1000": [4.9, 0.2, 0.6, 0.12, 5.6], "1000 to 1100": [2.2, 0.14, 0.1, 0.07, 3.8], "1100 to 1200": [0.8, 0.092, 0.0, 0.03, 2.0], "1200 to 1300": [0.1, 0.109, 0.0, 0.04, 0.3]}}, "dielectric_response": {"method": "Perturbation theory in r²SCAN+rVV10 by our DFT code, on a shifted 2×2×2 mesh, with the ions' part from the harmonic modes at Γ. One soft mode can dominate that part in a cell, so these are medians over every cell.", "known_error": "These weren't themselves checked against measurements. In 356 oxide cells both constants were a median 2% above those of a method in VASP, whose static constant erred by about 25% against measured oxides. That one was 1.6 to 1.8 times too high for five of nine films with much La or Zr, and only 0.4 to 0.6 of the four highest measured constants, those of Nb₂O₅, SrTa₂O₆, LaLuO₃ and a bismuth borate.", "electronic_dielectric_constant": 2.97, "static_dielectric_constant": 7.93, "mean_born_charges_e": {"Al": 2.72, "N": -2.16, "O": -1.87, "Si": 3.16}}, "run_times": ["r²SCAN+rVV10 relaxation, perturbation theory with a field and Allen–Feldman sums in our DFT code, 6 runs (98 to 105 atoms): 326 to 421 s each on 16 vCPUs (AMD EPYC)."]}